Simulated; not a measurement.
{"formula": "Tl2HgF4", "space_group": "Cmmm", "property": "refractive index and optical absorption", "method": {"name": "r²SCAN by independent particles, moved to HSE06's gap, without excitons, local fields, phonons or spin–orbit coupling", "program": "dft", "known_error": "In our tests on 54 crystals with direct gaps over 1.2 eV, it missed the refractive index measured below the gap by 3% on average, while Abbe numbers were about a quarter too high, and absorption near the edge was often only half the measured."}, "notes": ["If p, d or f levels of Tl and Hg form a band edge, spin–orbit coupling mixes them, which can shrink the spread between polarisations.", "The onsets share the error of HSE06's gap. In our tests on 150 semiconductors to which it gave 1 to 4 eV, HSE06 missed the measured gap by 0.3 eV on average, and was up to about 1 eV too narrow in ionic ones.", "In our tests on five halides of Tl or Pb, HSE06's gap with the coupling was 0.4 to 1.0 eV narrower than the measured one.", "Coordinates of k are in the reciprocal axes of the conventional cell.", "The remaining notes are on the crystal's structure and ground state.", "Without spin–orbit coupling, the gap in r²SCAN of a halide of Tl or Pb is typically about 10% too narrow."], "caution": "Some of these results are doubtful; see the notes after them.", "values": {"refractive_index_at_long_wavelengths": 1.78, "electronic_permittivity": 3.17, "refractive_index_at_589_nm": 1.84, "refractive_index_at_589_nm_by_polarisation": {"along a": 1.8, "along b": 1.82, "along c": 1.88}, "birefringence_at_long_wavelengths": 0.068, "birefringence_at_589_nm": 0.082, "abbe_number": 19, "onset_of_direct_absorption_at_1_per_μm_eV": 3.74, "onset_above_band_gap_eV": 0.84, "onset_of_direct_absorption_at_10_per_μm_eV": 4.21, "direct_absorption_at_589_nm_per_μm": 0, "efficiency_of_an_ideal_solar_cell_0.5_μm_thick_by_direct_absorption_percent": 0.3}, "structure": {"cell": {"a": 8.158, "b": 10.66, "c": 3.718}, "sites": [["Tl", "4e", 0.25, 0.25, 0], ["Hg", "2c", 0.5, 0, 0.5], ["F", "4g", 0.32, 0, 0], ["F", "4j", 0, 0.2886, 0.5]], "relaxed_in": "r²SCAN", "starting_structure": "a calculated one, made by putting other elements into a structure from the Materials Project or the Crystallography Open Database and relaxing it with the learned potential PET-OMat"}, "ground_state": {"method": "r²SCAN", "program": "dft", "energy_above_hull_meV_per_atom": 76, "magnetic_order": "none"}, "notes_on_the_results": {"notes": ["Every transition is moved up by 0.84 eV, which makes the least direct gap 3.71 eV, as in HSE06. The band gap in HSE06 is 2.90 eV, and without phonons nothing is absorbed between the two.", "The transition across r²SCAN's least direct gap, at the zone-boundary point k = (0, 1, 0), is allowed: its Kane energy 2|p|²/m is 1.29 eV, as a mean over polarisations (3.9 along a, 0.00 along b and 0.00 along c).", "Some polarisation reaches 1 per μm at 3.71 eV, and at 4.16 eV all of them do, a spread of 0.45 eV. By axis, it is first reached at 3.71 eV along a, 4.16 eV along b and 3.97 eV along c.", "Up to 11 eV, the mean ε₂, smoothed by 0.1 eV, has 5 peaks, of which the lowest in energy and the most prominent are 2.5 at 4.6 eV, 3.0 at 6.9 eV, 2.8 at 8.6 eV and 2.6 at 9.2 eV.", "Sunlight (AM1.5G) offers 2.4 mA/cm² above the band gap of 2.90 eV, of which a film 500 nm thick on a mirror, with no reflection at its front, absorbs 0.1 by direct transitions. With only the radiative loss of a perfect absorber with that gap, a film's efficiency would be 0.3%. With so indirect a gap a real film also absorbs with a phonon's help, as silicon does, and could be far more efficient.", "Spin–orbit coupling, which is left out, narrows the least direct gap by 0.19 eV, and may move the onsets by as much."]}, "run_times": {"this_property": ["HSE06 single point with band energies (7 atoms, 54 k-points, bands at 2 k-points): 6 s on 16 vCPUs (AMD EPYC).", "r²SCAN single point with independent-particle optics (7 atoms, 120 k-points, 60-point k-mesh for the optics, 68 bands, k·p interpolation between the k-points): 17 s on 4 vCPUs (AMD EPYC).", "r²SCAN single point with independent-particle optics (7 atoms, 120 k-points, 1 k-point for the optics, 15 empty bands): 4 s on 4 vCPUs (AMD EPYC).", "Together these used 3.0 vCPU-minutes."]}}